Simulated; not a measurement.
{"series": "Loss of an alkene from NHtBu in MMe3(NHtBu), in the gas", "what_changes": "the central atom, M", "about": "These values are gathered from the members' own records, and the series may have further members that aren't given here. A pair of members is compared in the methods that have both. The methods disagree on it if two put it in opposite orders, each by more than any stated margin, and it's otherwise too close to tell if one is within that margin. Signs are counted likewise. A percentage is null where the mean size is within the margin. Agreement between methods doesn't show that they're right.", "quantities": [{"quantity": "the reaction's enthalpy at 298 K, in kJ/mol", "methods_and_checks": ["Single points, in Gaussian bases, on PBE0-D3(BJ) structures, with shared vibrational and spin–orbit terms. CCSD(T) is in a triple-zeta basis, with MP2's correction to quadruple zeta. A member may never have been made. The check that follows covers only the members that are marked as within it. On 16 measured enthalpies of reductive elimination (of H2, CH4, SiH4 or a halogen, mostly from groups 13 and 14), ωB97M-V is off by a mean of 11 kJ/mol (3.7%), and passes the marks that were set beforehand."], "members": [{"member": "SiMe3(NHtBu)", "ωB97M-V": 60.7, "PBE0-D3(BJ)": 65.8, "r²SCAN-D4": 58.0, "ωB97M(2)": 62.3, "CCSD(T)": 59.7}, {"member": "GeMe3(NHtBu)", "ωB97M-V": 61.7, "PBE0-D3(BJ)": 65.9, "r²SCAN-D4": 58.9, "ωB97M(2)": 63.9, "CCSD(T)": 61.7}, {"member": "SnMe3(NHtBu)", "ωB97M-V": 64.3, "PBE0-D3(BJ)": 68.8, "r²SCAN-D4": 61.9, "ωB97M(2)": 67.0, "CCSD(T)": 65.0}], "agreement": {"margin": 4.0, "all methods": {"on_each_member's_sign": {"agree": 3, "disagree": 0}, "on_each_pair's_order": {"agree": 0, "disagree": 0, "too_close_to_tell": 3}}, "PBE0-D3(BJ) against ωB97M-V": {"on_each_member's_sign": {"agree": 3, "disagree": 0}, "on_each_pair's_order": {"agree": 0, "disagree": 0, "too_close_to_tell": 3}, "mean_difference": 4.6, "mean_absolute_difference_as_percent_of_the_mean_size": 7.4, "mean_absolute_difference_in_changes_between_members_as_percent_of_their_mean_size": null}, "r²SCAN-D4 against ωB97M-V": {"on_each_member's_sign": {"agree": 3, "disagree": 0}, "on_each_pair's_order": {"agree": 0, "disagree": 0, "too_close_to_tell": 3}, "mean_difference": -2.63, "mean_absolute_difference_as_percent_of_the_mean_size": 4.2, "mean_absolute_difference_in_changes_between_members_as_percent_of_their_mean_size": null}, "ωB97M(2) against ωB97M-V": {"on_each_member's_sign": {"agree": 3, "disagree": 0}, "on_each_pair's_order": {"agree": 0, "disagree": 0, "too_close_to_tell": 3}, "mean_difference": 2.17, "mean_absolute_difference_as_percent_of_the_mean_size": 3.5, "mean_absolute_difference_in_changes_between_members_as_percent_of_their_mean_size": null}, "CCSD(T) against ωB97M-V": {"on_each_member's_sign": {"agree": 3, "disagree": 0}, "on_each_pair's_order": {"agree": 0, "disagree": 0, "too_close_to_tell": 3}, "mean_difference": -0.1, "mean_absolute_difference_as_percent_of_the_mean_size": 0.9, "mean_absolute_difference_in_changes_between_members_as_percent_of_their_mean_size": null}}}, {"quantity": "the saddle point's enthalpy over the separate reactants at 298 K, in kJ/mol", "methods_and_checks": ["Single points, in Gaussian bases, on PBE0-D3(BJ) structures, with shared vibrational and spin–orbit terms. CCSD(T) is in a triple-zeta basis, with MP2's correction to quadruple zeta. A member may never have been made. The check that follows covers only the members that are marked as within it. A check on 9 measured activation energies (of β-hydride elimination from alkyls of B, Al and Ga, and of the decay of SiH4, Si2H6 and GeH4) missed its marks, as only 5 gave a saddle in PBE0. With ωB97M-V added for such saddles, 9 of the same cases give one, and ωB97M-V is off by a mean of 10 kJ/mol (6.3%), and most on Si2H6, whose saddle lies under its products. Its changes between like molecules are 83% off, and too few are clear for a verdict."], "members": [{"member": "SiMe3(NHtBu)", "ωB97M-V": 293.4, "PBE0-D3(BJ)": 286.4, "r²SCAN-D4": 282.5, "ωB97M(2)": 296.5, "CCSD(T)": 296.6}, {"member": "GeMe3(NHtBu)", "ωB97M-V": 275.2, "PBE0-D3(BJ)": 265.7, "r²SCAN-D4": 261.9, "ωB97M(2)": 278.2, "CCSD(T)": 277.4}, {"member": "SnMe3(NHtBu)", "ωB97M-V": 265.1, "PBE0-D3(BJ)": 256.6, "r²SCAN-D4": 254.0, "ωB97M(2)": 268.7, "CCSD(T)": 267.4}], "agreement": {"margin": 4.0, "all methods": {"on_each_member's_sign": {"agree": 3, "disagree": 0}, "on_each_pair's_order": {"agree": 3, "disagree": 0}}, "PBE0-D3(BJ) against ωB97M-V": {"on_each_member's_sign": {"agree": 3, "disagree": 0}, "on_each_pair's_order": {"agree": 3, "disagree": 0}, "mean_difference": -8.33, "mean_absolute_difference_as_percent_of_the_mean_size": 3.0, "mean_absolute_difference_in_changes_between_members_as_percent_of_their_mean_size": 8.8}, "r²SCAN-D4 against ωB97M-V": {"on_each_member's_sign": {"agree": 3, "disagree": 0}, "on_each_pair's_order": {"agree": 3, "disagree": 0}, "mean_difference": -11.8, "mean_absolute_difference_as_percent_of_the_mean_size": 4.2, "mean_absolute_difference_in_changes_between_members_as_percent_of_their_mean_size": 8.5}, "ωB97M(2) against ωB97M-V": {"on_each_member's_sign": {"agree": 3, "disagree": 0}, "on_each_pair's_order": {"agree": 3, "disagree": 0}, "mean_difference": 3.23, "mean_absolute_difference_as_percent_of_the_mean_size": 1.2, "mean_absolute_difference_in_changes_between_members_as_percent_of_their_mean_size": 2.1}, "CCSD(T) against ωB97M-V": {"on_each_member's_sign": {"agree": 3, "disagree": 0}, "on_each_pair's_order": {"agree": 3, "disagree": 0}, "mean_difference": 2.57, "mean_absolute_difference_as_percent_of_the_mean_size": 0.9, "mean_absolute_difference_in_changes_between_members_as_percent_of_their_mean_size": 3.5}}}]}